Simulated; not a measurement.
{"formula": "Pr3Zn11", "space_group": "Immm", "property": "optical response and colour of a metal", "method": {"name": "r²SCAN", "program": "our DFT code", "known_error": "In our tests on 21 metals, its reflectance near 633 nm missed the measured one by 4 percentage points in the median, but by 19 to 28 in copper, TiN and AuAl₂, and in an earlier test by 38 in VN."}, "notes": ["The spectrum is that of independent particles, without local fields or spin–orbit coupling. The free electrons' damping isn't calculated, but taken as 0.1 eV. The transitions between bands are smeared by 0.1 eV, and their lifetimes, which would smooth peaks and dips, are left out.", "A reflectance is a flat surface's at normal incidence, and the colour is that of its mirror reflection in daylight. They and ε are means over polarisations. The film is free-standing and has that mean ε, and the sunlight is AM1.5G. The sphere is far smaller than the wavelength, and a value for a range is a mean over photon energy.", "The 4f electrons of Pr are held in the core, so every transition from or to them is missing.", "The lowest plasmon is taken as the first energy at which ε₁ rises through zero with an ε₂ under 2, or under 5 if that zero is sharp. The strongest peak of energy loss can lie far higher. Over 8 eV ε₁ often grazes zero, so the plasmon can be many eV wide, and another zero could have counted. Its energy hasn't been tested against measurement.", "The remaining notes are on the crystal's structure and ground state.", "Pr is calculated as trivalent, with its 4f electrons held in the core, so their moment and levels are left out. Its PAW file is pslibrary's, regenerated with an added f projector that was set by agreement with VASP."], "structure": {"cell": {"a": 4.445, "b": 8.838, "c": 13.338}, "sites": [["Pr", "2a", 0, 0, 0], ["Pr", "4i", 0, 0, 0.2958], ["Zn", "2d", 0.5, 0, 0.5], ["Zn", "4h", 0, 0.1831, 0.5], ["Zn", "8l", 0, 0.2813, 0.1387], ["Zn", "8l", 0, 0.3588, 0.3439]], "relaxed_in": "r²SCAN", "starting_structure": "a calculated one from the Materials Project"}, "values": {"unscreened_plasma_energy_of_free_electrons_eV": 3.37, "least_unscreened_plasma_energy_over_polarisations_eV": 2.72, "polarisation_of_plasmon_and_onset": "along a", "lowest_plasmon_eV": 12.89, "interband_onset_eV": null, "reflectance_percent": {"450 nm": 59, "550 nm": 57, "633 nm": 60, "650 nm": 61}, "permittivity_at_633_nm": {"ε1": -5.9, "ε2": 23}, "interband_ε2": {"0.5 eV": 79, "0.75 eV": 51, "1 eV": 44, "1.25 eV": 35, "1.5 eV": 31, "2 eV": 22, "3 eV": 14, "5 eV": 7.0}, "plasmonic_quality_−ε1/ε2_at_633_nm": 0.25, "colour_CIELAB": {"L*": 81, "a*": 1, "b*": -1, "C*": 1}, "sunlight_absorbed_by_an_opaque_piece_percent": 37, "daylight_through_a_10_nm_film_percent": 20, "width_of_hyperbolic_range_eV": 0.0, "absorption_of_a_small_sphere_in_water_um2_per_um3": {"400 to 700 nm": 14, "700 to 1350 nm": 4.5}, "mean_interband_ε2_from_800_to_2500_nm": 45}, "ground_state": {"method": "r²SCAN", "program": "our DFT code", "energy_above_hull_meV_per_atom": 18, "magnetic_order_without_4f_moments": "none"}, "notes_on_the_results": {"notes": ["The free electrons' plasma energy is 3.37 eV (4.1 along a, 2.7 along b and 3.1 along c). The plasmon is given for light polarised along a, where the crystal conducts best. That polarisation's ε₁ first rises through zero at 2.57 eV, but with an ε₂ of 16 that is too damped to count as a plasmon. The lowest zero that is sharp, or has little loss, is the plasmon at 12.89 eV.", "For light polarised along a, the ε₂ of the transitions between bands is already over 1 at 0.3 eV, the lowest energy that is looked at, so no onset is given. A clear window, in which it stays under 1 just above the plasmon, is looked for only where the plasmon lies under 5 eV.", "At 633 nm, by axis, ε is −2.5 + 17i along a, −8.8 + 29i along b and −6.3 + 23i along c. Depending on the polarisation, it reflects 54% along a, 65% along b and 61% along c, a contrast of 11 points.", "The absorption of a small sphere of it in water has no strong, clear peak between 0.5 and 5 eV, but rises to 76 μm² per μm³ by 5 eV. The sphere's plasmon needs ε₁ near −3.5 and a small ε₂.", "From 0.69 eV to 1.13 eV, ε₁ is negative for one polarisation and positive for another, and that is the widest of several such stretches. But to count as hyperbolic it has to be larger in size than ε₂ in both, and no such range is 0.05 eV wide. Within that stretch it comes nearest at 0.84 eV, where ε is −25 + 45i along a, 10 + 57i along b and −6.2 + 43i along c."]}, "run_times": {"this_property": ["Our DFT code, r²SCAN single point with independent-particle optics (14 atoms, 288 k-points, 92 empty bands): 14 min on 16 vCPUs (AMD EPYC)."]}}